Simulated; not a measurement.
{"formula": "NbFeSn", "space_group": "F-43m", "property": "magnetic moments under pressure", "method": {"name": "r²SCAN, from cells of slightly less and more volume with the shape and atoms relaxed, at 0 K", "program": "dft", "known_error": "In our tests of r²SCAN on three strongly magnetic metals, the net moment's fall with pressure was within 12% of the measured one in two of them, but three times too small in YFe₂, and in 29 crystals whose d ln m/d ln V was 1 or more, another meta-GGA found no magnetic order in half, and typically differed by a factor of two in the rest."}, "notes": ["The values leave out spin–orbit coupling.", "The remaining notes are on the crystal's structure and ground state.", "r²SCAN puts the magnetic metals Cr, Fe and Co too low in energy beside many of their compounds, so one that has been made can seem unstable, most of all where that element is among its competing phases.", "r²SCAN can give a metal moments that are too large, or that the real one lacks, and can choose the wrong order."], "caution": "The crystal's structure or ground state is in some doubt; see the notes after the results.", "values": {"log_moment_slope_with_log_volume": 2.93, "hydrostatic_bulk_modulus_GPa": 130}, "structure": {"cell": {"a": 6.034}, "sites": [["Nb", "4a", 0, 0, 0], ["Fe", "4c", 0.25, 0.25, 0.25], ["Sn", "4b", 0.5, 0.5, 0.5]], "relaxed_in": "r²SCAN", "starting_structure": "a calculated one from the Open Quantum Materials Database"}, "ground_state": {"method": "r²SCAN", "program": "dft", "energy_above_hull_meV_per_atom": 86, "magnetic_order": "ferrimagnetic"}, "notes_on_the_results": {"notes": ["With 2% less and more volume (steps of 0.02 in ln V), and the shape and atoms relaxed, in the same magnetic order, the pressure changes by +2.74 and −2.46 GPa, which is a bulk modulus of 130 GPa.", "The integral of the spin density's size, which is 0.91 μB per atom, changes by −5.73% when squeezed and by +5.98% when stretched, so d ln m/d ln V is 2.93. The net moment doesn't change.", "The remaining notes are on the crystal's structure and ground state.", "Learned potentials relaxed some other structures of this formula and put them higher, and DFT didn't calculate them, so one may still be lower."]}, "run_times": {"this_property": ["r²SCAN relaxation in a fixed cell, 3 runs (3 atoms, 16×16×16 k-mesh, spin-polarised, 1 step): 9 to 12 s each on 16 vCPUs (Intel Xeon), summing to 31 s."]}}